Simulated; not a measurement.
{"formula": "LaPdSbO6", "space_group": "P312", "property": "Seebeck coefficient against doping and temperature", "of": {"carriers": "electrons"}, "method": {"name": "Boltzmann equation at a constant relaxation time, on r²SCAN's bands with spin–orbit coupling", "program": "The DFT code and BoltzTraP2 26.3.1", "known_error": "In our only tests with gaps over 1 eV in r²SCAN, on three oxides and TiCoSb, whose gaps reach 2.2 eV, it fell short of all 14 measured coefficients, typically by a third."}, "notes": ["BoltzTraP2 interpolated the bands from 69 k-points that symmetry leaves distinct, and misses further points near the edges by about 2 meV.", "Each mass is that of one parabolic band with as many electrons and the same conductivity or Seebeck coefficient.", "The values without an axis are for grains of all orientations side by side.", "While one sign of carrier conducts, the coefficient depends on how the relaxation time changes with energy, and not on its length. The second set of values has scattering in proportion to the density of states, which in doped crystals missed measurements by more, nearly always falling short, and sometimes had the wrong sign.", "Doping only moves the Fermi level in the static crystal's bands, which is crude at 10²¹ per cm³. Phonon drag and polarons are left out, and whether the crystal can be so doped or so heated isn't calculated.", "The remaining notes are on the crystal's structure and ground state.", "In our tests on compounds of Rh, Ir, Pd, Pt or Au with oxygen or a halogen, the gap in r²SCAN was typically 30 to 50% narrower than HSE06's, which may itself be too wide."], "caution": "Some of these results are doubtful; see the notes after them.", "values": {"net_doping_per_cm3": [1e+18, 1e+19, 1e+20, 1e+21], "seebeck_coefficient_microvolt_per_K": {"300 K": [-667, -470, -278, -121], "600 K": [-769, -571, -374, -186], "900 K": [-810, -612, -414, -218]}, "seebeck_coefficient_with_scattering_by_density_of_states_microvolt_per_K": {"300 K": [-570, -373, -187, -50], "600 K": [-691, -493, -298, -124], "900 K": [-755, -557, -359, -172]}, "seebeck_coefficient_by_axis_microvolt_per_K": {"a": {"300 K": [-666, -469, -277, -120], "600 K": [-769, -570, -373, -186], "900 K": [-810, -611, -413, -217]}, "c": {"300 K": [-676, -478, -286, -125], "600 K": [-775, -577, -380, -191], "900 K": [-816, -618, -420, -224]}}, "conductivity_over_relaxation_time_1e18_per_ohm_m_s": {"300 K": [0.012, 0.12, 1.2, 9.6], "600 K": [0.0085, 0.085, 0.84, 7.5], "900 K": [0.0064, 0.064, 0.64, 5.9]}, "conductivity_over_relaxation_time_by_axis_1e18_per_ohm_m_s": {"a": {"300 K": [0.016, 0.16, 1.6, 13], "600 K": [0.011, 0.11, 1.1, 9.9], "900 K": [0.0085, 0.085, 0.84, 7.8]}, "c": {"300 K": [0.0038, 0.038, 0.37, 3.3], "600 K": [0.0028, 0.028, 0.28, 2.6], "900 K": [0.0022, 0.022, 0.22, 2.0]}}, "fermi_level_above_the_conduction_band_bottom_eV": {"300 K": [-0.13, -0.07, -0.01, 0.08], "600 K": [-0.33, -0.22, -0.1, 0.04], "900 K": [-0.56, -0.39, -0.21, -0.02]}, "conductivity_mass_in_electron_masses": {"300 K": [2.3, 2.3, 2.4, 2.9], "600 K": [3.3, 3.3, 3.4, 3.8], "900 K": [4.4, 4.4, 4.4, 4.8]}, "seebeck_mass_in_electron_masses": {"300 K": [3.8, 3.9, 4.0, 4.6], "600 K": [4.2, 4.2, 4.2, 4.3], "900 K": [3.9, 3.9, 3.9, 3.7]}, "highest_power_factor_over_relaxation_time_1e10_W_per_m_K2_s": {"300 K": 14, "600 K": 26, "900 K": 28}, "doping_at_that_power_factor_per_cm3": {"300 K": 8e+20, "600 K": 1e+21, "900 K": 1e+21}, "seebeck_coefficient_at_that_power_factor_microvolt_per_K": {"300 K": -136, "600 K": -186, "900 K": -218}, "gap_of_these_bands_eV": 2.17}, "structure": {"cell": {"a": 5.232, "c": 5.237}, "sites": [["La", "1a", 0, 0, 0], ["Pd", "1d", "1/3", "2/3", 0.5], ["Sb", "1f", "2/3", "1/3", 0.5], ["O", "6l", 0.3673, 0.0014, 0.7107]], "relaxed_in": "r²SCAN", "starting_structure": "a calculated one, made by putting other elements into a structure from the Materials Project or the Crystallography Open Database and relaxing it with the learned potential PET-OMat"}, "ground_state": {"method": "r²SCAN", "program": "dft", "energy_above_hull_meV_per_atom": 0, "magnetic_order": "none"}, "notes_on_the_results": {"notes": ["The bands have a gap of 2.17 eV, against a gap of 2.22 eV without spin–orbit coupling. r²SCAN puts empty f bands too low and filled ones too high, so these results would be unreliable if the narrow f bands of La lay near a band edge, which this calculation doesn't tell.", "Within 0.3 eV of their bottom, the conduction bands have minima at a point near k = (0.67, −0.33, 0.08) (2 valleys, in one spin–orbit branch) and at a point near k = (0.67, −0.33, 0.11) (2 valleys, in one spin–orbit branch, 0.02 eV higher). Here k is in the reciprocal axes of the conventional cell. Valleys with a barrier of under 15 meV between them count as one. Where the coupling parts the spins, a valley that is named for a point may lie beside it.", "The highest power factor is sought among the dopings of 10¹⁷ to 10²¹ per cm³ that give the coefficient the carriers' own sign, and leave the Fermi level within 0.5 eV of the gap. At 600 and 900 K it is still rising at one of those limits."]}, "run_times": {"this_property": ["r²SCAN+SOC single point with band energies, 2 runs (9 atoms, 81 k-points): 10 s (bands at 44 k-points) and 13 s (bands at 53 k-points) on 16 vCPUs (AMD EPYC).", "BoltzTraP2, band interpolation and Boltzmann transport (9 atoms, 16 bands, 69 irreducible k-points): 9 s on 4 vCPUs (Intel Xeon).", "BoltzTraP2, band interpolation and search for valleys (9 atoms, 16 bands, 69 irreducible k-points): 2 s on 4 vCPUs (Intel Xeon).", "Together these used 6.9 vCPU-minutes."]}}